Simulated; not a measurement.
{"property": "adsorption energy", "adsorbate": "Ti(NEtMe)4", "adsorbate_name": "tetrakis(ethylmethylamido)titanium", "adsorbate_formula": "C12H32N4Ti", "surface": "bare Cu(111)", "series": ["Adsorption of compounds of Ti on bare Cu(111), changing the ligands", "Adsorption of the compounds M(NEtMe)4 on bare Cu(111), changing the central atom M", "Adsorption of Ti(NEtMe)4 on the metals, nitrides and oxides that meet in selective deposition, changing the surface"], "definition": "The energy of the slab with one adsorbate, less those of the relaxed clean slab and the free adsorbate, so that a negative one means binding. It has no zero-point, thermal or spin–orbit term.", "method": "Plane-wave PAW DFT, with a dipole correction and Gaussian smearing of 0.2 eV, extrapolated to none. r²SCAN+rVV10 relaxed the slabs at a cutoff of 570 eV with a shifted 2×2 mesh, and their energies are single points with a shifted 3×3 mesh. rev-vdW-DF2 and vdW-DF2 each relaxed the lowest structure and its references again, with no search of its own (so a looser form may be lower in it) and with the slab scaled to its own lattice, at 510 eV (570 for vdW-DF2). The free adsorbate is in a box, at Γ with 0.01 eV of smearing, relaxed from a conformer that the learned potential OrbMol chose. The DFT code's cutoffs are the middle of a smooth edge, and its single points have its search for lower electronic states. The slab's runs have no spin, and that with the adsorbate was tested for a magnetic state.", "slab": "The slab was cut from the bulk crystal, with 4 atomic layers. The lowest 2 are held at the bulk's places. Its pattern was then repeated in a wider cell. Its cell has 108 Cu, and one adsorbate on one side, which is 0.67 per nm².", "search": "The learned potential PET-MAD with D3 and another learned potential proposed poses from 240 starts and 48 further moves. DFT took a few steps in 10 trials, and went on to relax 4. The search was for the whole molecule, and didn't look for its reactions, whose products may lie much lower. Starts were put in contact, so a barrier may lie between the gas and a structure here.", "known_errors": "Against 16 measured energies of NH₃ and small organic molecules on Cu, Ag, Au and Pt, r²SCAN+rVV10 failed our check. It missed them by 0.22 eV on average (31% of their mean), always binding too strongly, and changes between like cases by 0.22 eV (42%). The other methods' errors in the energies were 11% in rev-vdW-DF2, 34% in vdW-DF2 and 55% in RPBE (4 cases). None of those adsorbates had Ti. Against the RPA on its own structures, on Cu, Ru, Mo and TiN, r²SCAN+rVV10 bound molecules more strongly by 0.42 eV on average (44%, in 38 cases), and atoms and radicals by 0.45 eV (12%, in 17). rev-vdW-DF2 did so by 21% and 13%. In 70 random cases, two searches that were at least as thorough as this one differed by over 0.05 eV in five (by up to 1.2 eV, or about 50%), and in a sixth only one of them found a minimum with the molecule whole. So a lower structure is missed in a few per cent or more. In 25 cases, 1.3 to 2 times the area moved the energy by 0.02 eV on average (1%), and 0.19 at most. On ten metallic faces two more held layers moved CO's and O's energies by 0.06 eV on average (2%), and by 0.13 at most.", "notes": ["Relaxed again without the slab, the molecule ended 0.02 eV below its first form in r²SCAN+rVV10, and the energies count from that lower one, which needn't be the lower in the other functionals."], "adsorption_energy_eV": {"r²SCAN+rVV10": -1.63, "rev-vdW-DF2": -1.1, "vdW-DF2": -0.86}, "agreement": "The 3 functionals agree on the sign. They span 0.77 eV, or 47% of r²SCAN+rVV10's value.", "log10_of_the_desorption_rate_per_s": {"about": "Only an estimate, which takes the binding energy for the barrier. Its prefactor of 1e16 per second is assumed, and could be off by two or three powers of ten. Each 0.1 eV of error in the energy is about another, and r²SCAN+rVV10 mostly binds too strongly, so the true rate is probably higher, and may lie outside the range. A reaction may come first.", "150 °C": {"r²SCAN+rVV10": -3, "range_over_the_functionals": [-3, 6]}, "300 °C": {"r²SCAN+rVV10": 2, "range_over_the_functionals": [2, 8]}}, "in_r²SCAN+rVV10": {"geometry": {"about": "A bond here is a distance within 0.4 Å of the sum of two covalent radii, or 0.3 Å with H.", "binding": "2 of its N are each bonded to 1 Cu of the surface; its Ti is bonded to 1 Cu of the surface.", "bonds_to_the_surface": {"adsorbate N (which had bonds to 2 C and 1 Ti) to surface Cu": {"ang": [2.19, 2.23], "bond_index_ICOBI": [0.17, 0.16]}, "adsorbate Ti (which had bonds to 4 N) to surface Cu": {"ang": [3.23], "bond_index_ICOBI": [0.06]}}, "height_of_its_lowest_N_over_the_outermost_Cu_ang": 2.44, "its_most_changed_bonds_free_and_adsorbed_ang": {"Ti–N": [[1.903, 2.023], [1.928, 1.998], [1.914, 1.936], [1.912, 1.91]], "C–N": [[1.45, 1.476], [1.448, 1.473], [1.449, 1.467], [1.447, 1.463]], "C–H": [[1.099, 1.087], [1.103, 1.109], [1.096, 1.09], [1.103, 1.108]]}, "largest_move_in_the_slab_but_for_H_ang": {"Cu": 0.3}, "shortest_distance_to_its_periodic_images_ang": 5.13}, "parts_of_the_energy_eV": {"straining_the_slab": 0.37, "straining_the_adsorbate": 0.98, "between_its_periodic_images_without_the_slab": -0.02, "joining_the_two_in_those_shapes": -2.96}, "rVV10's_term_within_the_whole_eV": -1.27, "bader_charges_e": {"net_on_the_adsorbate's_atoms": 0.07, "at_its_closest_bonds_before_and_after": {"adsorbate N (which had bonds to 2 C and 1 Ti)": [-1.21, -1.18], "adsorbate Ti (which had bonds to 4 N)": [2.07, 2.03], "surface Cu": [-0.03, 0.12]}}, "dipole_of_the_free_adsorbate_debye": 0.21, "work_function_clean_and_covered_eV": [4.94, 3.36], "d_band_centre_of_the_clean_site_from_the_fermi_level_eV": {"Cu": -2.6}, "other_relaxed_structures": [{"binding": "1 of its N is bonded to 1 Cu of the surface.", "closest_bonds": ["adsorbate N (which had bonds to 2 C and 1 Ti) to surface Cu, 2.18 Å"], "energy_from_the_same_zero_eV": -1.55}, {"binding": "Its H is near enough to the surface's Cu for a long or partial bond.", "closest_bonds": ["adsorbate H (which had bonds to 1 C) to surface Cu, 2.00 Å"], "energy_from_the_same_zero_eV": -1.41}], "structure": {"about": "In Å, from the slab's nearest atom, with z along the outward normal.", "cell_ang": [[13.081, 0.0, 0.0], [-6.541, 11.329, 0.0], [0.0, 0.0, 30.0]], "adsorbate": ["Ti -0.78 1.34 2.68", "C -3.87 3.24 3.92", "C -3.57 2.58 2.58", "N -2.69 1.42 2.65", "C -3.44 0.22 3.00", "H -4.35 2.55 4.62", "H -2.96 3.62 4.37", "H -4.56 4.08 3.76", "H -3.14 3.33 1.90", "H -4.51 2.27 2.09", "H -4.00 -0.16 2.13", "H -2.79 -0.57 3.36", "H -4.17 0.44 3.79", "C -0.14 4.71 3.99", "C -0.41 4.21 2.58", "N 0.28 2.96 2.19", "C 1.71 3.08 2.47", "H -0.82 5.54 4.20", "H 0.88 5.09 4.10", "H -0.31 3.93 4.72", "H -1.48 4.08 2.42", "H -0.11 5.00 1.86", "H 1.91 3.18 3.54", "H 2.12 3.97 1.98", "H 2.26 2.22 2.08", "C -1.60 2.20 6.71", "C -1.57 1.12 5.63", "N -0.56 1.30 4.60", "C 0.77 1.28 5.17", "H -0.68 2.23 7.29", "H -1.77 3.19 6.28", "H -2.42 2.00 7.41", "H -2.55 1.07 5.16", "H -1.41 0.15 6.14", "H 1.54 1.25 4.40", "H 0.91 0.39 5.81", "H 0.97 2.16 5.80", "C -0.69 -2.12 3.88", "C -0.64 -1.67 2.42", "N 0.08 -0.42 2.15", "C 1.48 -0.60 2.54", "H -1.36 -2.98 3.96", "H 0.29 -2.43 4.24", "H -1.06 -1.33 4.53", "H -1.66 -1.59 2.02", "H -0.17 -2.48 1.83", "H 2.08 0.28 2.29", "H 1.58 -0.80 3.61", "H 1.92 -1.45 2.00"], "nearest_atoms_of_the_slab": ["Cu 0.00 0.00 0.00", "Cu 0.02 -2.54 -0.36", "Cu 0.01 5.10 -0.35", "Cu 0.01 2.58 0.00", "Cu 2.21 3.83 -0.36", "Cu 2.21 -1.26 -0.34", "Cu -2.21 -1.24 -0.35", "Cu -4.38 2.54 -0.35", "Cu -4.37 0.02 -0.32", "Cu -2.19 3.81 -0.35", "Cu 2.21 1.28 -0.35", "Cu -2.19 1.28 -0.23", "Cu -4.36 5.07 -0.32", "Cu 4.38 2.54 -0.32", "Cu -2.18 -3.76 -0.32", "Cu 2.19 -3.76 -0.31", "Cu -2.18 6.32 -0.31", "Cu 2.19 6.33 -0.31", "Cu -6.54 1.28 -0.30", "Cu 0.01 -5.02 -0.31", "Cu 0.01 7.59 -0.30", "Cu -4.36 -2.50 -0.30", "Cu 4.38 5.06 -0.31", "Cu 4.38 0.02 -0.31", "Cu -6.54 3.80 -0.31", "Cu 4.38 -2.50 -0.30", "Cu -6.54 -1.23 -0.30"]}}, "as_the_other_functionals_relaxed_it": {"rev-vdW-DF2": {"lattice_longer_by_percent": 1.3, "binding": "2 of its N are each bonded to 1 Cu of the surface.", "bond_from_its_N_to_Cu_ang": 2.24}, "vdW-DF2": {"lattice_longer_by_percent": 5.4, "binding": "Its H is near enough to the surface's Cu for a long or partial bond.", "distance_from_its_H_to_Cu_ang": 2.32}}, "orbital_levels_from_the_vacuum_eV": {"about": "An empty level within 1.2 eV of the vacuum is left out.", "r²SCAN+rVV10": {"free_adsorbate": {"highest_filled": -4.6}}}, "runs_below": "They are those on the slab with its adsorbate, and any that ran out of memory. The references' had like inputs, and are left out with their warnings. The first steps were stopped after six on purpose, which the DFT code can call a failure.", "run_times": ["relaxations with a learned potential, and not DFT (157 atoms): 65 s on one shared H100.", "search for poses with the learned potential PET-MAD-S 1.6.0 and D3 (157 atoms): 1,983 s on 16 vCPUs (Intel Xeon).", "run in the DFT code that needed more memory, 9 runs: 233 to 504 s each on 8 vCPUs (AMD EPYC, Intel Xeon).", "r²SCAN+rVV10 first steps from several poses in the DFT code, 3 runs (157 atoms): 1,462 to 2,338 s each on 16 vCPUs (AMD EPYC, Intel Xeon).", "r²SCAN+rVV10 relaxation, 4 runs (157 atoms): 496 to 1,589 s each on 16 vCPUs (AMD EPYC).", "r²SCAN+rVV10 single point (157 atoms): 2,276 s on 32 vCPUs (Intel Xeon).", "r²SCAN+rVV10 single point, 2 runs (157 atoms): 822 to 836 s each on 16 vCPUs (AMD EPYC).", "rev-vdW-DF2 relaxation (157 atoms): 431 s on 16 vCPUs (AMD EPYC).", "rev-vdW-DF2 single point (157 atoms): 147 s on 32 vCPUs (AMD EPYC).", "vdW-DF2 relaxation (157 atoms): 2,749 s on 16 vCPUs (AMD EPYC).", "vdW-DF2 single point (157 atoms): 150 s on 32 vCPUs (AMD EPYC)."]}